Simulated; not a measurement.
{"formula": "BaPt2B", "space_group": "Ima2", "property": "relaxed structure and formation energy", "method": {"name": "r²SCAN", "program": "our DFT code", "known_error": "On alloys and other crystals with few anions or none in our tests, it missed measured formation enthalpies by 0.05 eV per atom and volumes by 1.5% on average. Its competing phases and elements may have used one too. Put on one zero, their energies agreed within 0.13 meV per atom in nine of ten, but about one magnetic run in fifty ended in another state."}, "notes": ["A learned potential took the relaxation's first steps, and DFT finished it. No distortion of lower symmetry was looked for, except any that an order of spins or orbitals brings, so the crystal may be unstable against one.", "The values with spin–orbit coupling rest on a further run, with no atom moved. All the others leave it out. In our tests on six compounds, our DFT code and VASP differed by 0.01 eV per atom on average in the coupling's effect on the formation energy.", "The hull is built from a list of measured and predicted phases of these elements, in the same method. Most of those were relaxed by a learned potential and then loosely by DFT, which in a few left the potential's cell as it was.", "In our tests the cohesive energies of 22 transition metals missed by 0.4 eV per atom on average, and a compound carries its elements' errors in proportion.", "The states at the Fermi level are averaged over about 0.1 eV.", "A label such as Pt1 counts that element's sites, in the structure's order.", "The formation energy is relative to bcc Ba, fcc Pt and α-rhombohedral B.", "Our list of phases has no other structure of this formula, so none was compared."], "values": {"formation_energy_eV_per_atom": -0.746, "energy_above_hull_meV_per_atom": 0, "cohesive_energy_eV_per_atom": 5.64, "band_gap_eV": 0.0, "states_at_fermi_level_per_eV_per_atom": 0.45, "unenhanced_sommerfeld_coefficient_mJ_per_K2_per_mol_of_atoms": 1.07, "density_g_per_cm3": 10.64, "volume_Å3_per_atom": 21.0, "magnetic_order": "none", "formation_energy_with_spin_orbit_eV_per_atom": -0.718, "band_gap_with_spin_orbit_eV": 0.0, "states_at_fermi_level_with_spin_orbit_per_eV_per_atom": 0.47, "dimensions_of_bonding": 3, "is_polar": true, "nearest_neighbours_Å": {"Pt–B": 2.02, "Ba–Pt": 3.36}, "neighbours": {"Ba": "8 Pt at 3.36 to 3.48 Å, 3 B at 3.42 Å and 4 Ba (2 at 3.86 and 2 at 3.92 Å) [2 more B at 3.91 Å]", "Pt1": "2 B at 2.07 Å (134° apart), 4 Pt (2 at 2.73 and 2 at 2.90 Å) and 4 Ba (2 at 3.42 and 2 at 3.48 Å)", "Pt2": "2 B at 2.02 and 2.13 Å (147° apart), 4 Pt (2 at 2.90 and 2 at 2.94 Å) and 4 Ba (2 at 3.36 and 2 at 3.39 Å)", "B": "4 Pt (1 at 2.02, 2 at 2.07 and 1 at 2.13 Å) and 3 Ba at 3.42 Å"}, "lowest_mixture_of_other_formulas": [{"formula": "Ba3Pt7B2", "space_group": "R-3m", "share_of_atoms": 0.6, "formation_energy_eV_per_atom": -0.759, "structure_is_from": "OQMD"}, {"formula": "BaPt2", "space_group": "Fd-3m", "share_of_atoms": 0.225, "formation_energy_eV_per_atom": -0.863, "structure_is_from": "the Materials Project"}, {"formula": "BaB6", "space_group": "Pm-3m", "share_of_atoms": 0.175, "formation_energy_eV_per_atom": -0.503, "structure_is_from": "the Materials Project"}], "energy_above_that_mixture_meV_per_atom": -8}, "structure": {"cell": {"a": 5.451, "b": 10.854, "c": 5.679}, "sites": [["Ba", "4b", 0.25, 0.1298, 0], ["Pt", "4a", 0, 0, 0.4927], ["Pt", "4b", 0.25, 0.7143, 0.8055], ["B", "4b", 0.25, 0.6217, 0.1361]], "relaxed_in": "r²SCAN", "before_relaxation": {"source": "a guess, made by putting other elements into another crystal's structure, and relaxing or resizing it with learned potentials", "space_group": "Ima2", "cell": {"a": 5.458, "b": 11.102, "c": 5.564}, "sites": [["Ba", "4b", 0.25, 0.1305, 0], ["Pt", "4a", 0, 0, 0.4917], ["Pt", "4b", 0.25, 0.7158, 0.8015], ["B", "4b", 0.25, 0.6223, 0.1324]]}}, "notes_on_the_results": {"notes": ["The relaxed crystal is itself among the listed phases, one built by analogy with a form of BaPt₂P.", "No lower state came from starting with parallel spins."]}, "run_times": {"relaxation_and_ground_state": ["The learned potential PET-MAD, first guess at the structure, which DFT may not use (8 atoms): 9 s on 4 vCPUs (Intel Xeon).", "Our DFT code, r²SCAN single point, 5 runs (8 atoms): from 13 s (200 k-points, light settings) to 30 s (600 k-points) on 4 vCPUs (AMD EPYC), summing to 1.7 min.", "Our DFT code, r²SCAN relaxation (8 atoms, 245 k-points, 5 steps): 13 s on 16 vCPUs (AMD EPYC).", "Our DFT code, r²SCAN single point with band energies (8 atoms, 245 k-points, bands at 195 k-points): 17 s on 16 vCPUs (AMD EPYC).", "Our DFT code, r²SCAN single point with density of states (8 atoms, 135 k-points, 1,080-point k-mesh for the density of states): 14 s on 16 vCPUs (AMD EPYC).", "Our DFT code, r²SCAN+SOC single point with density of states (8 atoms, 135 k-points, 1,080-point k-mesh for the density of states): 45 s on 16 vCPUs (AMD EPYC).", "Together these used 31 vCPU-minutes."]}}